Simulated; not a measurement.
{"formula": "TlPuO2(CO3)", "space_group": "P6_3/mmc", "property": "refractive index and optical absorption", "method": {"name": "r²SCAN by independent particles, moved to HSE06's gap, without excitons, local fields, phonons or spin–orbit coupling", "program": "dft", "known_error": "We have no test on magnets, and in our tests on 54 other crystals with direct gaps over 1.2 eV, it missed the refractive index measured below the gap by 3% on average."}, "notes": ["Spin–orbit coupling, which is left out, splits a partly filled f shell, and may change the gap and this spectrum markedly.", "The onsets share the error of HSE06's gap. We have no test on such magnets, and in our tests on four magnetic dioxides of actinides HSE06 missed the measured gap by 0.3 eV on average.", "The remaining notes are on the crystal's structure and ground state.", "A partly filled 5f shell has several states in r²SCAN, and a calculation can end in one that is up to 0.1 eV per atom above the lowest, with another gap and another ranking of the magnetic orders.", "r²SCAN puts the filled 5f levels of plutonium too high and the empty ones too low, so the real gap may be much wider than r²SCAN's, as it was by 1.5 to 2 eV in our tests of three dioxides.", "With spin–orbit coupling a gap in r²SCAN is usually too narrow, so it needn't be nearer the real one than the gap without.", "r²SCAN can choose the wrong magnetic order, or give one to a crystal that really has none."], "caution": "Some of these results are doubtful; see the notes after them.", "structure": {"cell": {"a": 5.104, "c": 10.638}, "sites": [["Tl", "2a", 0, 0, 0], ["Pu", "2c", "1/3", "2/3", 0.25], ["C", "2d", "1/3", "2/3", 0.75], ["O", "4f", "1/3", "2/3", 0.0805], ["O", "6h", 0.8119, 0.6238, 0.25]], "relaxed_in": "r²SCAN", "starting_structure": "a calculated one, made by putting other elements into a structure from the Materials Project or the Crystallography Open Database and relaxing it with the learned potential PET-OMat"}, "values": {"refractive_index_at_long_wavelengths": 1.84, "electronic_permittivity": 3.39, "refractive_index_at_589_nm": 1.86, "refractive_index_at_589_nm_by_polarisation": {"across c": 1.8, "along c": 1.98}, "birefringence_at_long_wavelengths": 0.166, "birefringence_at_589_nm": 0.173, "abbe_number": 52, "onset_of_direct_absorption_at_1_per_μm_eV": 5.49, "onset_above_band_gap_eV": 1.01, "onset_of_direct_absorption_at_10_per_μm_eV": 6.54, "direct_absorption_at_589_nm_per_μm": 0, "efficiency_of_an_ideal_solar_cell_0.5_μm_thick_by_direct_absorption_percent": 0.0}, "ground_state": {"method": "r²SCAN", "program": "dft", "energy_above_hull_meV_per_atom": 0, "magnetic_order": "antiferromagnetic"}, "notes_on_the_results": {"notes": ["Every transition is moved up by 2.36 eV, which makes the least direct gap 4.51 eV, as in HSE06. The band gap in HSE06 is 4.49 eV, and without phonons nothing is absorbed between the two.", "The transition across r²SCAN's least direct gap is forbidden or nearly so: its Kane energy 2|p|²/m is under 0.01 eV. No transition at that point up to 3.0 eV higher has a mean Kane energy of 1 eV.", "Direct absorption that is under 1 per μm, but can still matter in a thick piece, begins at the least direct gap of 4.51 eV.", "Some polarisation reaches 1 per μm at 5.13 eV, but from 5.21 to 5.48 eV none does, and only at 5.95 eV do they all. By axis, it is first reached at 5.48 eV across c and 5.87 eV along c. In between, the strongest absorption falls back to 0.05 per μm, at 5.25 eV.", "Up to 12 eV, the mean ε₂, smoothed by 0.1 eV, has peaks of 1.1 at 6.7 eV, 1.9 at 7.3 eV, 5.6 at 9.1 eV and 6.2 at 10.4 eV.", "The shift exceeds the gap that it corrects, so the strength of the absorption near the edge is uncertain. Where that absorption is strong, the index is uncertain too, even at long wavelengths. In a magnet one shift for all transitions is crude, and those within an ion's own shell, which colour many such crystals, are missing. Local fields, which are strong in a molecule or a molecular ion, would lower the index most along its bonds, and can halve the birefringence, though they hardly changed a carbonate's. With Tl and Pu, spin–orbit coupling could lower the edge by anything from almost nothing to about 1.2 eV, and no value from this spectrum is corrected for that. If p, d or f levels of Tl and Pu form a band edge, spin–orbit coupling mixes them, which can brighten a weak or forbidden transition, though not one that parity forbids, and can shrink the spread between polarisations. r²SCAN misplaces the f levels of Pu, so the transitions from or to them are unreliable.", "The order of its spins splits polarisations that the given structure makes alike, so the spread of the onsets is unsure, and the birefringence may owe something to that order.", "A weaker band lies below the main absorption, and the onset at 1 per μm may be either's.", "The remaining notes are on the crystal's structure and ground state.", "The ground state's moments on plutonium are the spins alone, without the orbital moments that spin–orbit coupling brings. The real moments on plutonium, and their order, may be quite different, or they may vanish."]}, "run_times": {"this_property": ["HSE06 single point with band energies, 2 runs (32 atoms, 16 k-points, bands at 4 k-points, spin-polarised): 6.5 to 7.6 min each on 16 vCPUs (Intel Xeon).", "PBEsol+U single point, 2 runs (32 atoms, 8 k-points, spin-polarised): 19 to 36 s each on 4 vCPUs (Intel Xeon).", "PBEsol+U search for the lowest filling of the orbitals (32 atoms, 8 k-points, spin-polarised, light settings): 82 s on 4 vCPUs (Intel Xeon).", "r²SCAN single point with independent-particle optics, 2 runs (32 atoms, 128 k-points, spin-polarised): 51 s (1 k-point for the optics, 95 empty bands) and 41 min (149 empty bands, k·p interpolation between the k-points) on 16 vCPUs.", "Together these used 15 vCPU-hours."]}}